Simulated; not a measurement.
{"formula": "V4SnC2S", "space_group": "P-6m2", "property": "Bader charges", "method": {"name": "r²SCAN, with Bader's analysis of the density", "program": "our DFT code", "known_error": "In our tests on over 100 crystals, our DFT code's and VASP's mean charges of an element differed by 0.01 e in the median, and by about 0.3 e at most, in perchlorates, where our DFT code's match a calculation with all the electrons."}, "notes": ["Sites are numbered by element in the order of the structure's list, and are given only where an element's atoms differ by 0.05 e or more.", "A Bader charge is not an oxidation state: in a salt it's usually smaller, and in an alloy it also counts how the atoms share the space.", "Our own script averages the atoms' charges, and gives any maximum of the density on a bond between two like atoms of a non-metal or metalloid to those atoms.", "Electrons between the atoms, as in an electride, count as an atom's unless the density has a maximum there.", "The values leave out spin–orbit coupling.", "The remaining notes are on the crystal's structure and ground state.", "r²SCAN can give a metal moments that are too large, or that the real one lacks, and can choose the wrong order."], "structure": {"cell": {"a": 3.111, "c": 11.827}, "sites": [["V", "2g", 0, 0, 0.3622], ["V", "2h", "1/3", "2/3", 0.1924], ["Sn", "1a", 0, 0, 0], ["C", "2i", "2/3", "1/3", 0.2727], ["S", "1d", "1/3", "2/3", 0.5]], "relaxed_in": "r²SCAN", "starting_structure": "a calculated one from the Open Quantum Materials Database"}, "values": {"mean_charges_e": {"V": 1.34, "Sn": -0.57, "C": -1.81, "S": -1.16}, "charges_of_unlike_sites_e": {"V1": 1.44, "V2": 1.24}, "mean_basin_volumes_Å3": {"V": 9.0, "Sn": 23.3, "C": 11.4, "S": 16.9}}, "ground_state": {"method": "r²SCAN", "program": "our DFT code", "energy_above_hull_meV_per_atom": 83, "magnetic_order": "antiferromagnetic"}, "run_times": {"this_property": ["Our DFT code, r²SCAN single point with Bader charges (16 atoms, 900 k-points, spin-polarised): 45 s on 16 vCPUs (AMD EPYC)."]}}